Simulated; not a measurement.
{"formula": "La4SnAsS2", "space_group": "P2/m", "property": "relaxed structure and formation energy", "method": {"name": "r²SCAN+rVV10", "program": "dft"}, "notes": ["A learned potential took the relaxation's first steps, and DFT finished it. No distortion of lower symmetry was looked for, except any that an order of spins or orbitals brings, so the crystal may be unstable against one.", "The values with spin–orbit coupling rest on a further run, with no atom moved. All the others leave it out.", "The hull is built from a list of measured and predicted phases of these elements, in the same method. Most of those were relaxed by a learned potential and then loosely by DFT, which in a few left the potential's cell as it was.", "The states at the Fermi level are averaged over about 0.1 eV.", "A label such as La1 counts that element's sites, in the structure's order.", "Our list of phases has no other structure of this formula, so none was compared."], "structure": {"cell": {"a": 7.461, "b": 4.356, "c": 7.559, "beta": 109.79}, "sites": [["La", "2m", 0.2547, 0, 0.7456], ["La", "2n", 0.2612, 0.5, 0.2602], ["Sn", "1a", 0, 0, 0], ["As", "1f", 0, 0.5, 0.5], ["S", "1e", 0.5, 0.5, 0], ["S", "1g", 0.5, 0, 0.5]], "relaxed_in": "r²SCAN+rVV10", "before_relaxation": {"source": "a calculated one from the Alexandria database", "space_group": "P2/m", "cell": {"a": 7.483, "b": 4.355, "c": 7.578, "beta": 109.69}, "sites": [["La", "2m", 0.2561, 0, 0.7456], ["La", "2n", 0.2631, 0.5, 0.2619], ["Sn", "1a", 0, 0, 0], ["As", "1f", 0, 0.5, 0.5], ["S", "1e", 0.5, 0.5, 0], ["S", "1g", 0.5, 0, 0.5]]}}, "values": {"formation_energy_eV_per_atom": -1.887, "energy_above_hull_meV_per_atom": 55, "cohesive_energy_eV_per_atom": 5.59, "band_gap_eV": 0.0, "states_at_fermi_level_per_eV_per_atom": 0.34, "unenhanced_sommerfeld_coefficient_mJ_per_K2_per_mol_of_atoms": 0.81, "density_g_per_cm3": 5.84, "volume_Å3_per_atom": 28.9, "magnetic_order": "none", "formation_energy_with_spin_orbit_eV_per_atom": -1.89, "band_gap_with_spin_orbit_eV": 0.0, "states_at_fermi_level_with_spin_orbit_per_eV_per_atom": 0.35, "dimensions_of_bonding": 3, "is_polar": false, "nearest_neighbours_Å": {"La–S": 3.0, "La–As": 3.07, "La–Sn": 3.13}, "neighbours": {"La1": "3 S (1 at 3.02 and 2 at 3.07 Å), 2 As at 3.07 Å and 1 Sn at 3.13 Å", "La2": "3 S (2 at 3.00 and 1 at 3.07 Å), 1 As at 3.08 Å and 2 Sn at 3.13 Å [LaS₃As, with angles of 91, 92, 93 and 177°]", "Sn": "6 La at 3.13 Å [octahedron]", "As": "6 La (4 at 3.07 and 2 at 3.08 Å)", "S1": "6 La at 3.07 Å", "S2": "6 La (4 at 3.00 and 2 at 3.02 Å)"}, "lowest_mixture_of_other_formulas": [{"formula": "La3AsS2", "space_group": "Immm", "share_of_atoms": 0.75, "formation_energy_eV_per_atom": -2.275, "structure_is_from": "Alexandria"}, {"formula": "LaSn", "space_group": "Cmcm", "share_of_atoms": 0.25, "formation_energy_eV_per_atom": -0.943, "structure_is_from": "the Materials Project"}], "energy_above_that_mixture_meV_per_atom": 55}, "notes_on_the_results": {"notes": ["Through its 2 As and 3 S, La1 shares edges with 8 La, and corners with 9 La (La–As/S–La 92 to 180°). Through its 1 As and 3 S, La2 shares edges with 5 La, and corners with 10 La (La–S/As–La 92 to 180°). That count leaves out Sn.", "The formation energy is relative to double hcp La, grey Sn, grey As and orthorhombic S₈.", "No lower state came from starting with parallel spins."], "on_the_method": {"known_error": "On compounds with a large volume per atom in our tests, it missed measured formation enthalpies by 0.06 eV per atom and volumes by 1.7% on average. Its competing phases and elements may have used any of our builds. Put on one zero, their energies agreed within 0.13 meV per atom in nine of ten, but about one magnetic run in fifty ended in another state."}}, "run_times": {"relaxation_and_ground_state": ["The learned potential PET-MAD, first guess at the structure, which DFT may not use (8 atoms): 14 s on 4 vCPUs (AMD EPYC).", "r²SCAN+rVV10 single point, 2 runs (8 atoms): 14 s (128 k-points, light settings) and 26 s (48 k-points, spin-polarised) on 4 vCPUs (AMD EPYC).", "r²SCAN+rVV10 single point, 3 runs (8 atoms): from 7 s (128 k-points, spin-polarised, light settings) to 11 s (384 k-points) on 16 vCPUs (AMD EPYC), summing to 26 s.", "r²SCAN+rVV10 relaxation (8 atoms, 168 k-points, 5 steps): 13 s on 16 vCPUs (AMD EPYC).", "r²SCAN+rVV10 single point with band energies (8 atoms, 210 k-points, bands at 297 k-points): 17 s on 16 vCPUs (AMD EPYC).", "r²SCAN+rVV10 single point with density of states (8 atoms, 80 k-points, 640-point k-mesh for the density of states): 10 s on 16 vCPUs (AMD EPYC).", "r²SCAN+rVV10+SOC single point with density of states (8 atoms, 80 k-points, 640-point k-mesh for the density of states): 37 s on 16 vCPUs (AMD EPYC).", "Together these used 31 vCPU-minutes."]}}